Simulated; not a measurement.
{"formula": "ZrIrP", "space_group": "P-62m", "property": "relaxed structure and formation energy", "method": {"name": "r²SCAN", "program": "our DFT code", "known_error": "On compounds other than oxides and halides in our tests, it missed measured formation enthalpies by 0.06 eV per atom and volumes by 1.6% on average. Its competing phases and elements may have used any of our builds. Put on one zero, their energies agreed within 0.13 meV per atom in nine of ten, but about one magnetic run in fifty ended in another state."}, "notes": ["A learned potential took the relaxation's first steps, and DFT finished it. No distortion of lower symmetry was looked for, except any that an order of spins or orbitals brings, so the crystal may be unstable against one.", "The values with spin–orbit coupling rest on a further run, with no atom moved and the spins started along c. All the others leave it out. In our tests on six compounds, our DFT code and VASP differed by 0.01 eV per atom on average in the coupling's effect on the formation energy.", "The hull is built from a list of measured and predicted phases of these elements, in the same method. Most of those were relaxed by a learned potential and then loosely by DFT, which in a few left the potential's cell as it was.", "In our tests the cohesive energies of 22 transition metals missed by 0.4 eV per atom on average, and a compound carries its elements' errors in proportion.", "The states at the Fermi level are averaged over about 0.1 eV.", "A label such as P1 counts that element's sites, in the structure's order.", "The formation energy is relative to ω-Zr (lower in r²SCAN than its usual form), fcc Ir and black P (measured enthalpies usually start from red P or else from white P, which lies higher)."], "caution": "Some of these results are doubtful; see the notes after them.", "values": {"formation_energy_eV_per_atom": -1.189, "energy_above_hull_meV_per_atom": 72, "cohesive_energy_eV_per_atom": 6.59, "band_gap_eV": 0.0, "states_at_fermi_level_per_eV_per_atom": 0.78, "unenhanced_sommerfeld_coefficient_mJ_per_K2_per_mol_of_atoms": 1.84, "density_g_per_cm3": 11.25, "volume_Å3_per_atom": 15.47, "magnetic_order": "ferromagnetic", "kind_of_order_is_decided_in_this_method": false, "net_moment_μB_per_formula_unit": 0.13, "formation_energy_with_spin_orbit_eV_per_atom": -1.176, "band_gap_with_spin_orbit_eV": 0.0, "dimensions_of_bonding": 3, "is_polar": false, "nearest_neighbours_Å": {"Ir–P": 2.42, "Zr–P": 2.62}, "neighbours": {"Zr": "5 P (1 at 2.62 and 4 at 2.76 Å), 6 Ir (2 at 2.90 and 4 at 3.02 Å) and 4 Zr at 3.36 Å", "Ir": "4 P (2 at 2.42 and 2 at 2.55 Å), 2 Ir at 2.84 Å and 6 Zr (2 at 2.90 and 4 at 3.02 Å) [IrP₄ tetrahedron, angles 100 to 114°]", "P1": "6 Ir at 2.55 Å and 3 Zr at 2.62 Å", "P2": "3 Ir at 2.42 Å and 6 Zr at 2.76 Å [PIr₃Zr₆ tricapped trigonal prism]"}, "lowest_mixture_of_other_formulas": [{"formula": "Zr2Ir4P3", "space_group": "P-62m", "share_of_atoms": 0.429, "formation_energy_eV_per_atom": -1.05, "structure_is_by_analogy": true}, {"formula": "ZrP", "space_group": "P6_3/mmc", "share_of_atoms": 0.381, "formation_energy_eV_per_atom": -1.557, "structure_is_from": "the Materials Project"}, {"formula": "ZrIr3", "space_group": "Pm-3m", "share_of_atoms": 0.191, "formation_energy_eV_per_atom": -0.802, "structure_is_from": "the Materials Project"}], "energy_above_that_mixture_meV_per_atom": 7}, "structure": {"cell": {"a": 6.406, "c": 3.917}, "sites": [["Zr", "3f", 0.4092, 0, 0], ["Ir", "3g", 0.7439, 0, 0.5], ["P", "1a", 0, 0, 0], ["P", "2d", "1/3", "2/3", 0.5]], "relaxed_in": "r²SCAN", "before_relaxation": {"source": "a calculated one from the Alexandria database", "space_group": "P-62m", "cell": {"a": 6.448, "c": 3.93}, "sites": [["Zr", "3f", 0.4096, 0, 0], ["Ir", "3g", 0.7447, 0, 0.5], ["P", "1a", 0, 0, 0], ["P", "2d", "1/3", "2/3", 0.5]]}}, "notes_on_the_results": {"notes": ["Through its 5 P, Zr shares edges with 6 Zr and 6 Ir, and corners with 10 Zr (Zr–P–Zr 120 to 139°) and 6 Ir. Through its 4 P, Ir shares edges with 6 Zr and 2 Ir, and corners with 6 Zr and 10 Ir (Ir–P–Ir 100 to 143°).", "The crystal lies 72 meV per atom above another structure of this formula, one built by analogy with a form of ZrRhP, in space group Pnma. That structure has a formation energy of −1.261 eV per atom and 15.4 Å³ per atom, and is listed with 12 atoms in its primitive cell. On its own mesh of k-points, that structure's gap is zero in r²SCAN.", "The magnetic order is undecided, since the lowest states are too close to rank with confidence. DFT often gives a metal weak moments that the real one lacks, so this one's may not be real.", "Its states at the Fermi level have no value with spin–orbit coupling, since the ground state and the further runs with it and without it don't all have the same net moment, which may or may not be the coupling's doing.", "The moments vanish in a run with spin–orbit coupling, so the magnetic order that is given may exist only without it."]}, "run_times": {"relaxation_and_ground_state": ["The learned potential PET-MAD, first guess at the structure, which DFT may not use (9 atoms): 13 s on 4 vCPUs (AMD EPYC).", "Our DFT code, r²SCAN single point, 8 runs (9 atoms): from 14 s (360 k-points, light settings) to 54 s (360 k-points, spin-polarised, light settings) on 4 vCPUs (Intel Xeon), summing to 4.7 min.", "Our DFT code, r²SCAN single point, 2 runs (18 atoms, 180 k-points, spin-polarised, light settings): 16 to 30 s each on 16 vCPUs (Intel Xeon).", "Our DFT code, r²SCAN relaxation (9 atoms, 324 k-points, 7 steps): 46 s on 4 vCPUs (Intel Xeon).", "Our DFT code, r²SCAN relaxation (9 atoms, 832 k-points, spin-polarised, 5 steps): 18 s on 16 vCPUs (AMD EPYC).", "Our DFT code, r²SCAN single point with band energies (9 atoms, 832 k-points, bands at 144 k-points, spin-polarised): 36 s on 16 vCPUs (Intel Xeon).", "Our DFT code, r²SCAN single point with density of states, 2 runs (9 atoms, 200 k-points, 1,600-point k-mesh for the density of states, spin-polarised): 15 to 17 s each on 16 vCPUs (Intel Xeon).", "Our DFT code, r²SCAN+SOC single point with density of states (9 atoms, 200 k-points, 1,600-point k-mesh for the density of states): 26 s on 16 vCPUs (AMD EPYC).", "Together these used 65 vCPU-minutes."]}}